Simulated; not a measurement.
{"formula": "Ac3AlS6", "space_group": "Cmc2_1", "property": "relaxed structure and formation energy", "method": {"name": "r²SCAN+rVV10", "program": "dft", "known_error": "On compounds with a large volume per atom in our tests, it missed measured formation enthalpies by 0.06 eV per atom and volumes by 1.7% on average."}, "notes": ["A learned potential took the relaxation's first steps, and DFT finished it. No distortion of lower symmetry was looked for, except any that an order of spins or orbitals brings, so the crystal may be unstable against one.", "The values with spin–orbit coupling rest on a further run, with no atom moved. All the others leave it out.", "The hull is built from a list of measured and predicted phases of these elements, in the same method. Most of those were relaxed by a learned potential and then loosely by DFT, which in a few left the potential's cell as it was.", "A label such as Ac1 counts that element's sites, in the structure's order.", "The formation energy is relative to fcc Al, fcc Ac and orthorhombic S₈.", "Our list of phases has no other structure of this formula, so none was compared.", "Actinium has no stable isotope, so this crystal is radioactive.", "The gap in r²SCAN+rVV10 is typically 20 to 30% too narrow, by our tests."], "structure": {"cell": {"a": 11.466, "b": 14.296, "c": 6.878}, "sites": [["Al", "4a", 0, 0.1947, 0], ["Ac", "4a", 0, 0.3937, 0.3898], ["Ac", "8b", 0.1862, 0.1031, 0.4506], ["S", "4a", 0, 0.0453, 0.1208], ["S", "4a", 0, 0.2146, 0.674], ["S", "8b", 0.156, 0.2587, 0.1506], ["S", "8b", 0.1598, 0.4813, 0.6718]], "relaxed_in": "r²SCAN+rVV10", "before_relaxation": {"source": "a calculated one from the Alexandria database", "space_group": "Cmc2_1", "cell": {"a": 11.524, "b": 14.399, "c": 6.904}, "sites": [["Al", "4a", 0, 0.1945, 0], ["Ac", "4a", 0, 0.3942, 0.3896], ["Ac", "8b", 0.1867, 0.1034, 0.4487], ["S", "4a", 0, 0.0455, 0.1221], ["S", "4a", 0, 0.213, 0.672], ["S", "8b", 0.1555, 0.2593, 0.1514], ["S", "8b", 0.1597, 0.4825, 0.671]]}}, "values": {"formation_energy_eV_per_atom": -2.251, "energy_above_hull_meV_per_atom": 23, "cohesive_energy_eV_per_atom": 5.62, "band_gap_eV": 2.8, "gap_is_direct": true, "least_direct_gap_eV": 2.8, "density_g_per_cm3": 5.3, "volume_Å3_per_atom": 28.19, "magnetic_order": "none", "formation_energy_with_spin_orbit_eV_per_atom": -2.247, "band_gap_with_spin_orbit_eV": 2.79, "least_direct_gap_with_spin_orbit_eV": 2.79, "dimensions_of_bonding": 3, "is_polar": true, "nearest_neighbours_Å": {"Al–S": 2.26, "Ac–S": 2.87}, "neighbours": {"Al": "4 S (3 at 2.26 and 1 at 2.29 Å) [AlS₄ tetrahedron, angles 102 to 119°]", "Ac1 and Ac2": "7 S at 2.87 to 3.23 Å", "S1": "1 Al at 2.29 Å and 4 Ac (2 at 3.22 and 2 at 3.23 Å)", "S2 and S3": "1 Al at 2.26 Å and 3 Ac at 3.01 to 3.22 Å", "S4": "4 Ac at 2.87 to 2.97 Å"}, "shortest_distances_of_other_pairs_Å": {"Al–Ac": 3.91}, "lowest_mixture_of_other_formulas": [{"formula": "Ac9Al5S21", "space_group": "R3", "share_of_atoms": 0.7, "formation_energy_eV_per_atom": -2.153, "structure_is_by_analogy": true}, {"formula": "Ac2S3", "space_group": "Pnma", "share_of_atoms": 0.3, "formation_energy_eV_per_atom": -2.557, "structure_is_by_analogy": true}], "energy_above_that_mixture_meV_per_atom": 23}, "notes_on_the_results": {"notes": ["Through its 4 S, Al shares edges with 3 Ac, and corners with 7 Ac. Through its 7 S, Ac1 shares edges with 1 Al and 8 Ac, and corners with 1 Al and 2 Ac. Through its 7 S, Ac2 shares a face with 1 Ac, edges with 1 Al and 5 Ac, and corners with 3 Al and 5 Ac.", "The relaxed crystal is itself among the listed phases, one from Alexandria.", "No moments survive from a start with parallel spins.", "The band gap is direct, at the zone-boundary point k = (0, 1, 0). Here k is in the reciprocal axes of the conventional cell."]}, "run_times": {"relaxation_and_ground_state": ["The learned potential PET-MAD, first guess at the structure, which DFT may not use (20 atoms): 12 s on 4 vCPUs (AMD EPYC).", "r²SCAN+rVV10 single point, 3 runs (20 atoms): from 52 s (16 k-points) to 1.9 min (16 k-points, spin-polarised) on 4 vCPUs, summing to 3.8 min.", "r²SCAN+rVV10 relaxation (20 atoms, 16 k-points, 7 steps): 4.9 min on 4 vCPUs (Intel Xeon 6975P-C).", "r²SCAN+rVV10 single point with band energies (20 atoms, 16 k-points, bands at 46 k-points): 45 s on 16 vCPUs (AMD EPYC).", "r²SCAN+rVV10 single point with band energies (20 atoms, 16 k-points, bands at 26 k-points): 2.0 min on 4 vCPUs (Intel Xeon 6975P-C).", "r²SCAN+rVV10+SOC single point with band energies (20 atoms, 16 k-points, bands at 11 k-points): 8 s on one H100 GPU.", "Together these used 56 vCPU-minutes and 8 s of an H100."]}}